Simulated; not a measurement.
{"formula": "TiVO3", "space_group": "R-3", "property": "orbital make-up of the electronic states", "method": {"name": "r²SCAN+U (U = 1.4 eV on Ti and 1 eV on V), with Löwdin's projections of the states", "program": "our DFT code", "known_error": "In our tests on eleven compounds of Cr to Ni, VASP's U, which acts on other orbitals than our DFT code's, gave the d states 1 to 9 points more of the valence edge, in one made the lowest empty state another band's, and moved the d states' centre up by up to 0.4 eV and the anion's p down by up to 0.6 in the five where those were compared, while another choice of orbitals often changes a share by 10 to 60% of itself."}, "notes": ["Our DFT code projects the states on free atoms' orbitals, made orthogonal by Löwdin's method, and our own script averages over energy, so counts and shares are approximate.", "A shell's centre is the mean energy of the middle 80% of its filled states, over all its element's atoms, and its marks are the means around their 10% and 90% points. Its count includes its share of the bonds, so a formally empty shell has one too.", "What a shell has below the lowest energy that is counted, as in the 2s bands of N, O and F, is left out, so its count can be short.", "Energies are from the valence-band top, and states are counted down to −12 eV. A shell may have gaps between its marks, so its centre is a mean and needn't be a level. Weight in a distant band can pull a mark far out, and the centre too.", "The U lowers the filled states of the shell that it acts on and raises the empty ones, so these figures depend on its size.", "The shares of the highest filled and the lowest empty state are means over any states that are degenerate with them. Those within 0.3 eV can differ, since a flatter band nearby can outweigh that state.", "The rest of the states lies in shells that aren't named, such as most elements' outer s, or in no orbital, as between the atoms. Most metals' empty p shells aren't projected on, so their neighbours' counts and shares take in part of that weight.", "The remaining notes are on the crystal's structure and ground state.", "In our tests on oxides, the gap in r²SCAN with a U missed measured ones by 0.5 eV on average, and was about as often too wide as too narrow.", "r²SCAN+U can choose the wrong magnetic order, or give one to a crystal that really has none."], "structure": {"cell": {"a": 5.081, "c": 14.08}, "sites": [["Ti", "6c", 0, 0, 0.1466], ["V", "6c", 0, 0, 0.3465], ["O", "18f", 0.0177, 0.3162, 0.7542]], "relaxed_in": "r²SCAN+U (U = 1.4 eV on Ti and 1 eV on V)", "starting_structure": "a calculated one from the Materials Project"}, "values": {"filled_shells": {"Ti 3d": {"electrons_per_atom": 2.0, "centre_eV": -5.58, "lower_mark_eV": -7.1, "upper_mark_eV": -1.4}, "V 3d": {"electrons_per_atom": 3.4, "centre_eV": -1.43, "lower_mark_eV": -6.1, "upper_mark_eV": -0.2}, "O 2p": {"electrons_per_atom": 5.0, "centre_eV": -5.27, "lower_mark_eV": -7.0, "upper_mark_eV": -3.7}}, "shares_within_0.3_eV_of_the_valence_band_top_percent": {"V 3d": 82, "O 2p": 11, "Ti 3d": 6, "the rest": 1}, "shares_within_0.3_eV_of_the_conduction_band_bottom_percent": {"Ti 3d": 76, "V 3d": 11, "O 2p": 10, "the rest": 3}, "shares_of_the_highest_filled_state_percent": {"V 3d": 85, "O 2p": 10, "Ti 3d": 3, "the rest": 2}, "shares_of_the_lowest_empty_state_percent": {"Ti 3d": 75, "V 3d": 14, "O 2p": 9, "the rest": 2}}, "ground_state": {"method": "r²SCAN+U", "program": "our DFT code", "energy_above_hull_meV_per_atom": 0, "magnetic_order": "antiferromagnetic"}, "run_times": {"this_property": ["Our DFT code, r²SCAN+U single point with density of states (20 atoms, 6×6×6 k-mesh, 13×13×13 k-mesh for the density of states, spin-polarised): 67 s on 16 vCPUs (Intel Xeon)."]}}